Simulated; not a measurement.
{"formula": "CaAlTaO5", "space_group": "C2/c", "property": "point defect", "of": {"defect": "N on O's site", "site": ["O", "4e", 0, 0.0744, 0.25]}, "method": {"name": "HSE06 supercell at one k-point, with the atoms held where r²SCAN left them after a search in PBEsol, and corrected for its size", "program": "VASP 6.6.1, with our DFT code for the band gap and the permittivities, and pydefect 0.10.1 for the correction"}, "notes": ["The remaining notes are on the crystal's structure and ground state.", "In a wide-gap oxide of Ti, V, Nb, Ta, Mo or W, the gap in r²SCAN is typically 0 to 15% below the measured edge of absorption, by our tests."], "caution": "Some of these results are doubtful; see the notes after them.", "structure": {"cell": {"a": 6.719, "b": 8.939, "c": 7.368, "beta": 114.4}, "sites": [["Ca", "4e", 0, 0.3325, 0.25], ["Al", "4e", 0, 0.6835, 0.25], ["Ta", "4a", 0, 0, 0], ["O", "4e", 0, 0.0744, 0.25], ["O", "8f", 0.1037, 0.2038, 0.6128], ["O", "8f", 0.1913, 0.4419, 0.9127]], "relaxed_in": "r²SCAN", "starting_structure": "a calculated one from the Materials Project"}, "values": {"host_band_gap_eV": 5.54, "stable_charges": [3, 2, 1, 0, -1], "further_charges_may_be_stable": true, "transition_levels": [{"charges": "+3/+2", "above_valence_band_eV": 1.59, "below_conduction_band_eV": 3.96}, {"charges": "+2/+1", "above_valence_band_eV": 1.82, "below_conduction_band_eV": 3.73}, {"charges": "+1/0", "above_valence_band_eV": 1.97, "below_conduction_band_eV": 3.57}, {"charges": "0/-1", "above_valence_band_eV": 2.19, "below_conduction_band_eV": 3.35}]}, "ground_state": {"method": "r²SCAN", "program": "our DFT code", "energy_above_hull_meV_per_atom": 7, "magnetic_order": "none"}, "notes_on_the_results": {"notes": ["Charges from +3 to −1 were calculated, in a supercell of 80 atoms whose images lie 10.3 Å apart. There, at one mean-value k-point, away from Γ, VASP relaxed 19 defect structures with PBEsol, and then, with r²SCAN, the best at each charge that the defect held. A relaxation stops, often at its first step in the second functional, once it is predicted to gain under 4 meV more in the first or 8 meV in the second, and that gain is counted. One that runs out of steps may have up to 50 meV left. The size correction (after Kumagai and Oba) uses a static permittivity of 12 to 55 by axis. Of three sites it is on the one that is lowest at a charge of −1, by 0.01 and 0.11 eV in PBEsol. Its other charges were started only there, and on another site its levels may differ.", "VASP then ran HSE06 on five of the defect's structures and on the perfect cell, with the atoms held. Those are the states that were stable in r²SCAN or might become so, and the hybrid hasn't tested any other charge. The valence-band top is the perfect cell's highest level, moved by r²SCAN's step from its k-point to the true top, and the gap of 5.5 eV is HSE06's by our DFT code. These values leave out spin–orbit coupling, which narrows the ground state's gap by 0.05 eV.", "As the Fermi level rises through the gap, the defect's charge goes from +3 to +2, then +1, then 0, then −1. (+3/+2) lies 1.59 eV above the valence-band top and 3.96 eV below the conduction-band bottom. (+2/+1) lies 1.82 eV above the valence-band top and 3.73 eV below the conduction-band bottom. (+1/0) lies 1.97 eV above the valence-band top and 3.57 eV below the conduction-band bottom. (0/−1) lies 2.19 eV above the valence-band top and 3.35 eV below the conduction-band bottom.", "Counting from the valence-band top, the study from r²SCAN's energies, in the same gap, has (+3/+2) at 1.38 eV; (+2/0) at 1.77 eV; (0/−1) at 2.22 eV.", "At a charge of −1, it has 2 Ta at 1.89 Å and 1 Ca at 2.33 Å, where O had 2 Ta at 1.96 Å and 1 Ca at 2.31 Å. At a charge of 0, with one unpaired electron and 70% of the atoms' spin on one N, it has 2 Ta at 2.02 Å and 1 Ca at 2.39 Å, where O had 2 Ta at 1.96 Å and 1 Ca at 2.31 Å. At a charge of +1, it has 1 O at 1.52 Å, 1 Ta at 1.98 Å and 1 Ca at 2.47 Å, where O had 2 Ta at 1.96 Å and 1 Ca at 2.31 Å (of which 1 Ta is now 2.19 Å away), and lies 0.5 Å off the site, and one O atom has moved 1.0 Å towards the defect's site. At a charge of +2, with one unpaired electron and 66% of the atoms' spin on one N, it has 1 O at 1.39 Å and 1 Ta at 2.07 Å, where O had 2 Ta at 1.96 Å and 1 Ca at 2.31 Å (of which 1 Ca is now 2.59 Å away and 1 Ta is now 2.45 Å away), and lies 0.7 Å off the site, and one O atom has moved 0.9 Å towards the defect's site. At a charge of +3, it has 2 O at 1.46 to 1.50 Å, 1 Ta at 2.05 Å and 1 Ca at 2.44 Å, where O had 2 Ta at 1.96 Å and 1 Ca at 2.31 Å (of which 1 Ta is now 3.77 Å away), and lies 1.6 Å off the site.", "No charge more positive than +3 was calculated, though it may reach one, so a level may be missing. Only the nearest neighbours are listed, so longer bonds may be left out.", "The charges +2, +1 and 0 are stable by 0.11 eV at most, which is within this method's error, so they may not all be stable. In such a compound of Ta, HSE06's gap may be too wide as well as too narrow, and the levels' depths err with it."], "on_the_method": {"known_error": "Only two deep acceptors' levels were checked, which were 0.06 and 0.13 eV deeper than measured."}}, "run_times": {"this_property": ["Our DFT code, r²SCAN single point (16 atoms, 48 k-points): 11 s on 4 vCPUs (Intel Xeon Platinum 8488C).", "Our DFT code, HSE06 single point with band energies (16 atoms, 30 k-points, bands at 2 k-points): 37 s on 16 vCPUs (AMD EPYC).", "Our DFT code, r²SCAN single point with band energies (16 atoms, 96 k-points, bands at 4 k-points): 16 s on 4 vCPUs (AMD EPYC).", "Our DFT code, r²SCAN DFPT Γ-point phonons, permittivity and Born charges with their ground state (16 atoms, 48 k-points, further k-points of its own for the field's response): 32 s on 16 vCPUs (AMD EPYC).", "pydefect, finite-size charge corrections, 24 runs: 2 to 4 s each on 4 vCPUs, summing to 68 s.", "Its runs, timed or not, include those on the perfect crystal, and the semilocal search for the defect's structures."]}}